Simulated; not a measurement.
{"formula": "Cs2RbIrO4", "space_group": "I-4m2", "property": "a calculation that gave no result", "of": {"calculation": "magnetocrystalline anisotropy", "settings": {"functional": "r2SCAN", "self-consistent": false}}, "method": {"name": "magnetocrystalline anisotropy, for the crystal as relaxed in r²SCAN", "program": "dft"}, "notes": ["The remaining notes are on the crystal's structure and ground state.", "The magnetic orders were compared without spin–orbit coupling, which is strong on Ir, and can change which is lowest.", "r²SCAN can choose the wrong magnetic order, or give one to a crystal that really has none."], "caution": "The crystal's structure or ground state is in some doubt; see the notes after the results.", "structure": {"cell": {"a": 6.779, "c": 7.638}, "sites": [["Cs", "2a", 0, 0, 0], ["Cs", "2c", 0, 0.5, 0.25], ["Rb", "2b", 0, 0, 0.5], ["Ir", "2d", 0, 0.5, 0.75], ["O", "8h", 0.3067, 0.8067, 0.25]], "relaxed_in": "r²SCAN", "starting_structure": "a calculated one from the Alexandria database"}, "ground_state": {"method": "r²SCAN", "program": "dft", "energy_above_hull_meV_per_atom": 12, "magnetic_order": "antiferromagnetic"}, "notes_on_the_results": {"notes": ["The anisotropy is not settled, since second variation couldn't be solved, and self-consistent runs alone aren't made for an order of so low a symmetry. The finest k-mesh has 48 points, with a smearing of 0.05 eV.", "The remaining notes are on the crystal's structure and ground state.", "Without a U, the gap in r²SCAN of a compound with moments on an open d shell can be several times too narrow."]}, "run_times": {"this_calculation": ["r²SCAN single point with force-theorem magnetic anisotropy, stopped by an error (16 atoms, 48 k-points, spin-polarised): 35 s on 16 vCPUs (AMD EPYC).", "r²SCAN single point (16 atoms, 48 k-points, spin-polarised): 42 s on 16 vCPUs (Intel Xeon).", "pymatgen, Ewald sums of magnetic dipoles: 1 s on 4 vCPUs (AMD EPYC).", "Together these used 21 vCPU-minutes."]}}